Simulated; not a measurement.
{"formula": "HfTi2Zn", "space_group": "P4/mmm", "property": "orbital make-up of the electronic states", "method": {"name": "r²SCAN, with Löwdin's projections of the states", "program": "our DFT code", "known_error": "In our tests on 61 crystals, our DFT code and VASP agreed within 0.05 eV on a centre and 1 point on a share nine times in ten, but another choice of orbitals often changes a share by 10 to 60% of itself, and typically moves a centre by 0.1 eV, or by 0.3 for an early metal's d and 0.7 for a metal's p."}, "notes": ["Our DFT code projects the states on free atoms' orbitals, made orthogonal by Löwdin's method, and our own script averages over energy, so counts and shares are approximate.", "A shell's centre is the mean energy of the middle 80% of its filled states, over all its element's atoms, and its marks are the means around their 10% and 90% points. Its count includes its share of the bonds, so a formally empty shell has one too.", "In our tests against measurement (in arXiv:1505.05245 and arXiv:2007.11150), r²SCAN put the d states of Zn and Cd 1.6 to 3.2 eV too high.", "Energies are from the Fermi level, and states are counted down to −17 eV. A shell may have gaps between its marks, so its centre is a mean and needn't be a level. Weight in a distant band can pull a mark far out, and the centre too.", "Densities of states are of both spins, and are converged to about 5%, except beside narrow peaks and in dips. Those at the Fermi level are averaged over about 0.1 eV, so beside a steep edge they take in its tail.", "The rest of the states lies in shells that aren't named, such as most elements' outer s, or in no orbital, as between the atoms. Most metals' empty p shells aren't projected on, so their neighbours' counts and shares take in part of that weight.", "These states are calculated without spin–orbit coupling, which would split Hf 5d.", "The remaining notes are on the crystal's structure and ground state.", "r²SCAN can give a metal moments that are too large, or that the real one lacks, and can choose the wrong order."], "values": {"filled_shells": {"Hf 5d": {"electrons_per_atom": 3.5, "centre_eV": -1.54, "lower_mark_eV": -4.0, "upper_mark_eV": -0.4}, "Ti 3d": {"electrons_per_atom": 3.0, "centre_eV": -1.09, "lower_mark_eV": -3.0, "upper_mark_eV": -0.2}, "Zn 3d": {"electrons_per_atom": 9.9, "centre_eV": -6.91, "lower_mark_eV": -7.0, "upper_mark_eV": -6.8}}, "states_at_the_fermi_level_per_eV_per_atom": 0.79, "mean_states_per_eV_per_atom_in_ranges_from_the_fermi_level": {"−1.5 to 0 eV": 1.24, "−0.3 to 0 eV": 0.97, "0 to 0.3 eV": 0.67, "0 to 1.5 eV": 0.97}, "shares_at_the_fermi_level_percent": {"Ti 3d": 66, "Hf 5d": 21, "Zn 3d": 1, "the rest": 12}, "states_at_the_fermi_level_per_eV_per_atom_of_its_element": {"Hf 5d": 0.68, "Ti 3d": 1.05, "Zn 3d": 0.017}}, "structure": {"cell": {"a": 4.105, "c": 4.154}, "sites": [["Hf", "1a", 0, 0, 0], ["Ti", "2e", 0, 0.5, 0.5], ["Zn", "1c", 0.5, 0.5, 0]], "relaxed_in": "r²SCAN", "starting_structure": "a calculated one from the Alexandria database"}, "ground_state": {"method": "r²SCAN", "program": "our DFT code", "energy_above_hull_meV_per_atom": 56, "magnetic_order": "antiferromagnetic"}, "notes_on_the_results": {"notes": ["Within 1.5 eV of the Fermi level the density of states, per eV and atom and averaged over about 0.1 eV, is highest (1.52) at −0.45 eV. It stays above half of that from −1.58 to +0.03 eV, which reaches beyond those 1.5 eV. Within 1.5 eV of the Fermi level it is lowest (0.56) at the upper end of that range."]}, "run_times": {"this_property": ["Our DFT code, r²SCAN single point with density of states (8 atoms, 405 k-points, 2,048-point k-mesh for the density of states, spin-polarised): 12 s on 16 vCPUs (AMD EPYC)."]}}